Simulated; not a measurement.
{"formula": "ZrC", "space_group": "Fm-3m", "property": "electron–phonon coupling and superconductivity", "method": {"name": "Harmonic phonons and their coupling to the electrons by linear response in r²SCAN, without spin–orbit coupling, and then the isotropic Eliashberg equations, with an assumed μ* of 0.13, the conventional value (arXiv:cond-mat/9604124), which we take at the phonons' root mean square energy", "program": "dft", "known_error": "In our tests on 39 superconductors it gave 0.3 to 5.5 times the measured transition temperature, and typically 1.3 times, on 20 its λ was typically 1.5 times the value inferred from experiment, and a few metals that hardly superconduct, or don't, got transitions of up to 12 K."}, "notes": ["The mesh of phonons stands for a supercell 13 Å wide. The electrons' smearing of 0.4 eV, with which the phonons were calculated, can hide a weak charge-density wave.", "A transition temperature of zero means that none was found down to 0.1 K."], "values": {"electron_phonon_coupling_lambda": 0.19, "lambda_by_the_element_that_moves": {"Zr": 0.07, "C": 0.12}, "three_lowest_branches_share_of_lambda_percent": 35, "most_strongly_coupled_share_of_the_zone_that_gives_half_of_lambda_percent": 8, "superconducting_temperature_K": 0.0, "superconducting_temperature_at_other_mu_star_K": {"0.10": 0, "0.16": 0}, "superconducting_temperature_anisotropic_K": 0.0, "sommerfeld_coefficient_with_phonon_enhancement_mJ_per_K2_per_mol_of_formula_units": 0.73, "states_of_both_spins_at_fermi_level_per_eV_per_atom": 0.13, "plasma_energy_eV": 3.2, "root_mean_square_fermi_speed_1e6_m_per_s": 0.63, "coupling_weighted_logarithmic_mean_phonon_energy_meV": 41, "coupling_weighted_root_mean_square_phonon_energy_meV": 49, "lambda_times_mean_square_phonon_energy_meV2": 470, "phonon_energy_below_which_half_of_lambda_lies_meV": 53, "highest_phonon_energy_meV": 84}, "measured": ["Measured: Sommerfeld coefficient 0.375 mJ/(K²·mol of atoms) (per mole of metal atoms; nearly stoichiometric, composition closest to 1:1).", "Measured: Sommerfeld coefficient 0.375 mJ/(K²·mol of atoms) (B1 (NaCl type))."], "structure": {"cell": {"a": 4.711}, "sites": [["Zr", "4a", 0, 0, 0], ["C", "4b", 0.5, 0.5, 0.5]], "relaxed_in": "r²SCAN", "starting_structure": "a measured one from the Crystallography Open Database"}, "ground_state": {"method": "r²SCAN", "program": "dft", "energy_above_hull_meV_per_atom": 0, "magnetic_order": "none"}, "notes_on_the_results": {"notes": ["With an eighth of the points on the mesh for the Fermi surface, λ comes out 4% higher. The full mesh's density of states is within 3% of the converged one. The phonons' own mesh wasn't refined."]}, "run_times": {"this_property": ["r²SCAN single point (2 atoms, 7×7×7 k-mesh): 1 s on 4 vCPUs (AMD EPYC).", "r²SCAN relaxation, 2 runs (2 atoms): 3 s (20×20×20 k-mesh, 2 steps) and 6 s (15×15×15 k-mesh, 4 steps) on 4 vCPUs (AMD EPYC).", "r²SCAN DFPT electron–phonon coupling with its ground state, Boltzmann resistivity and Eliashberg equations (2 atoms, 12×12×12 k-mesh, 4×4×4 q-mesh, 30×30×30 fine k- and q-mesh): 4.2 min on 16 vCPUs (AMD EPYC).", "Together these used 67 vCPU-minutes."]}}